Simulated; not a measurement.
{"formula": "Cu2CoSnS4", "space_group": "I-42m", "property": "the optical frequencies, with the atoms that move in each", "method": {"name": "lattice dynamics at Γ, starting from the crystal as relaxed in PBE0", "program": "our DFT code", "run_in": "PBE0", "as_run": ["Our DFT code calculated the vibrations at Γ by perturbation theory in PBE0, for the relaxed crystal, in its magnetic order and averaged over that order's domains. The force constants come from a coarser k-mesh than usual, on which soft polar vibrations come out too soft."], "in_general": "The harmonic frequencies at the zone centre of the primitive cell are calculated in the ground state's own method and magnetic order, for a metal or an insulator. They leave out the longitudinal shift, anharmonicity and the rest of the zone, so they can't show that a crystal is stable. Against 15 or more crystals' measurements, r²SCAN's and HSE06's highest frequency was typically 2 or 3% off, more if soft. Our DFT code gives the force constants, or VASP the forces on displaced atoms, from which our own scripts take them. The scripts impose the crystal's symmetry and the acoustic sum rule, and find the modes."}, "notes": ["Our DFT code calculated the vibrations at Γ by perturbation theory in PBE0, for the relaxed crystal, in its magnetic order and averaged over that order's domains. The force constants come from a coarser k-mesh than usual, on which soft polar vibrations come out too soft."], "structure": {"cell": {"a": 5.415, "c": 10.875}, "sites": [["Cu", "4d", 0, 0.5, 0.25], ["Co", "2a", 0, 0, 0], ["Sn", "2b", 0, 0, 0.5], ["S", "8i", 0.2429, 0.2429, 0.1294]], "relaxed_in": "PBE0", "starting_structure": "a measured one from the Crystallography Open Database"}, "values": {"lowest_optical_vibration_at_Γ_in_cm⁻¹": 81, "highest_vibration_at_Γ_without_the_longitudinal_shift_in_cm⁻¹": 357}, "notes_on_the_results": {"notes": ["Optical vibrations at Γ in cm⁻¹, each with the element that has the largest share of its kinetic energy: 81 (×2, 51% Cu), 83 (91% Cu), 105 (×2, 74% Cu), 112 (43% Sn), 150 (69% Cu), 171 (×2, 41% Co), 242 (×2, 76% S), 269 (100% S), 298 (100% S), 299 (×2, 76% S), 299 (91% S), 318 (59% S), 332 (100% S), 346 (×2, 82% S), 357 (85% S). In a polar crystal these are the transverse frequencies.", "Each element's frequency in cm⁻¹, if one of its atoms moved in every primitive cell, all in step, with the other atoms held, as a root mean square over sites and directions: Cu 125, Co 196, Sn 176 and S 282. The root mean square of all the frequencies at Γ, with the three acoustic ones as zero, is 229 cm⁻¹."]}, "run_times": {"this_calculation": ["Our DFT code, PBE0 DFPT Γ-point phonons with their ground state (16 atoms, 15 k-points, spin-polarised): 3.2 h on 32 vCPUs (AMD EPYC)."]}}